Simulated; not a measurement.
{"formula": "MgCd4S5", "space_group": "I-4", "property": "point defect", "of": {"defect": "Ce on Cd's site"}, "method": {"name": "r²SCAN+rVV10 supercell at one k-point, searched from several starting structures in PBEsol, corrected for its size, and set against HSE06's band edges", "program": "VASP 6.6.1, with our DFT code for the band edges and the permittivity, and pydefect 0.10.1 for the correction", "known_error": "Levels of a 4f shell weren't checked against measurement, but in r²SCAN Eu's lay 1.1 and 2.9 eV nearer the valence band, in two crystals, than an empirical model of spectra puts them; formation energies were 0.5 eV off for Schottky and Frenkel pairs, nearly all in halides, and a like calculation of neutral oxygen vacancies was 0.8 eV off."}, "notes": ["Charges from +2 to −2 were calculated, in a supercell of 50 atoms whose images lie 10.9 Å apart. There, at one mean-value k-point, away from Γ, VASP relaxed 15 defect structures with PBEsol, and then, with r²SCAN+rVV10, the best at each charge that the defect held. A relaxation stops, often at its first step in the second functional, once it is predicted to gain under 4 meV more in the first or 8 meV in the second, and that gain is counted. One that runs out of steps may have up to 50 meV left. The size correction (after Kumagai and Oba) uses a static permittivity of 8.2.", "The remaining notes are on the crystal's structure and ground state.", "The gap in r²SCAN+rVV10 is typically 20 to 30% too narrow, by our tests."], "caution": "Some of these results are doubtful; see the notes after them.", "values": {"host_band_gap_eV": 2.58, "stable_charges": [2, 1, 0], "further_charges_may_be_stable": true, "transition_levels": [{"charges": "+2/+1", "above_valence_band_eV": 0.1, "below_conduction_band_eV": 2.48}, {"charges": "+1/0", "above_valence_band_eV": null, "below_conduction_band_eV": null}], "formation_energy_with_fermi_level_at_valence_band_top_eV": {"+2": -0.59, "+1": -0.48, "0": null}, "formation_energy_with_fermi_level_in_mid_gap_eV": 0.81, "growth_for_these_energies": {"favours_the_defect": "most", "chemical_potentials_from_elements_at_0_K_eV": {"Ce": -3.68, "Cd": 0.0}, "in_equilibrium_with": ["the phases into which the crystal would decompose, in its place", "elemental Cd", "solid CdS from the Materials Project", "solid Ce₂S₃ from the Materials Project"]}, "unpaired_electrons": {"+2": 0, "+1": 1}}, "structure": {"cell": {"a": 9.181, "c": 5.81}, "sites": [["Mg", "2a", 0, 0, 0], ["Cd", "8g", 0.1005, 0.2981, 0.5008], ["S", "2c", 0, 0.5, 0.25], ["S", "8g", 0.0966, 0.8053, 0.7585]], "relaxed_in": "r²SCAN+rVV10", "starting_structure": "a calculated one, made by putting other elements into a structure from the Materials Project or the Crystallography Open Database and relaxing it with the learned potential PET-OMat"}, "ground_state": {"method": "r²SCAN+rVV10", "program": "our DFT code", "energy_above_hull_meV_per_atom": 14, "magnetic_order": "none"}, "notes_on_the_results": {"notes": ["Aligned by the mean electrostatic potential, HSE06's valence-band top lies 0.38 eV below r²SCAN+rVV10's, and its conduction-band bottom 0.23 eV above r²SCAN+rVV10's, whose gap is 1.97 eV with the supercell's settings. Unless it is said below, a deep level stays put while those edges move, so its depth changes by that edge's shift.", "The level (+1/0) isn't given: a further electron may well be held like the one before it, but this method can't show how deeply. It isn't known whether the defect can turn negative.", "At a charge of +2, it has 4 S at 2.63 Å, where Cd had 4 S at 2.53 Å. At a charge of +1, with one unpaired electron and 96% of the atoms' spin on one Ce, it has 4 S at 2.69 Å, where Cd had 4 S at 2.53 Å.", "These energies put the crystal 14 meV per atom above its competing phases of other formulas, which is within the functional's error, so it is taken as level with them, which narrows the chemical potentials' range or fixes them.", "At a charge of +2 at least one starting structure didn't settle, or rearranged the whole cell, and is left out. Where Ce has a partly filled d or f shell, its levels are less sure, since r²SCAN misplaces such a shell. Spin–orbit coupling is left out, though it is strong in the f shell of Ce. That near the valence-band top, and at so high a charge, (+2/+1) may not lie in the gap at all, given the error of the correction for the cell's size.", "These further numbers aren't settled. By r²SCAN+rVV10's own states, at +2, +1, 0 and −2, (+1/0) lies 0.36 eV inside the conduction band. A carrier in a wide orbital is counted from its band edge there, and moves with it from r²SCAN to HSE06. The energy of so spread an electron depends on the cell. At its one k-point, the perfect crystal's lowest empty level lies 0.81 eV above the conduction-band bottom.", "These numbers aren't settled, and are only for information. With the Fermi level at the valence-band top, the formation energy came out at 2.06 eV or less at a charge of 0. A bound isn't a run's energy, but that of the next charge with a weakly bound carrier added.", "With the Fermi level at the valence-band top, the formation energy is 9.83 eV at a charge of −2. By these runs that charge is never stable, and in a larger cell the defect may not keep it.", "With the Fermi level less than 0.48 eV above the valence-band top its energy is below zero, so it would form until it had pushed the Fermi level back.", "The level (+2/+1) lies inside r²SCAN's own valence band, and would leave the gap if it moved with that edge to HSE06's. Only the nearest neighbours are listed, so longer bonds may be left out. HSE06 often makes so wide a gap too narrow, by a few tenths of an eV or, in the widest, by over 2 eV, so levels may lie further from one edge or both than is given, and one just inside the true gap may be missed. The edges' error also passes into the formation energies of charged states, and of those with a shallow or localised carrier."]}, "run_times": {"this_property": ["Our DFT code, r²SCAN single point, 2 runs (10 atoms): 8 s (45 k-points) and 16 s (160 k-points) on 4 vCPUs (AMD EPYC).", "Our DFT code, r²SCAN single point with band energies, 2 runs (10 atoms, 45 k-points): 8 s (bands at 3 k-points) and 15 s (bands at 42 k-points) on 4 vCPUs (AMD EPYC).", "Our DFT code, HSE06 single point (10 atoms, 45 k-points): 36 s on 16 vCPUs (AMD EPYC).", "Our DFT code, r²SCAN single point with band energies (10 atoms, 5×5×5 k-mesh, bands at 4 k-points): 12 s on 4 vCPUs (AMD EPYC).", "Our DFT code, r²SCAN DFPT Γ-point phonons, permittivity and Born charges with their ground state (10 atoms, 81 k-points, further k-points of its own for the field's response): 50 s on 16 vCPUs (AMD EPYC).", "pydefect, finite-size charge corrections, 14 runs: 2 to 3 s each on 4 vCPUs, summing to 31 s.", "Its runs, timed or not, include those on the perfect crystal, and any on an element, but not those behind its hull of competing phases."]}}